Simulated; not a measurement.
{"material": "PbTi₀.₂₅Ge₀.₇₅O₃/La₀.₅Y₀.₅GaO₃ on SrTiO₃(001)", "family": "junctions of perovskite oxides", "design": {"substrate": "SrTiO3", "face": "001", "first": "PbTi0.25Ge0.75O3", "second": "La0.5Y0.5GaO3"}, "junction": "PbTi₀.₂₅Ge₀.₇₅O₃/La₀.₅Y₀.₅GaO₃ on SrTiO₃(001)", "structure": "perovskite", "substrate": "SrTiO₃", "face": "(001)", "method": {"program": "dft", "version": "0.2.0 for most permittivities and relaxations of superlattices", "settings": "PAW at 520 eV. Each layer is relaxed in r²SCAN as a strained bulk crystal. Its band edges are those of a dielectric-dependent hybrid, which is PBE0 with its share of exact exchange set once to the inverse of the layer's electronic permittivity in r²SCAN. r²SCAN adds the shifts from a finer k-mesh and from spin–orbit coupling. The potentials at the atoms of an r²SCAN superlattice line up the two layers, whose middles are held while the interfaces relax, and the barriers are the mean of its two interfaces'."}, "check_against_measurements": {"summary": "The barrier for holes was compared with five measured junctions (Schafranek et al., 2011; Treske et al., 2015; Baniecki et al., 2017; Kim et al., 2019; Hoffmann et al., 2026), which are too few for a verdict. Two of the five are photoemission values that their authors think 0.3 and 0.4 eV too small, and two more junctions were left out since laboratories disagree. Its mean error was 0.58 eV in a value, more than the measured values' mean size of 0.34 eV, and 0.43 eV in a change between two junctions, which beats predicting no change (0.73 eV) only through one of the five. Two barriers calculated as 1.1 eV were measured as 0.16 and 0.30 eV, and one calculated as −0.54 eV as 0.15 eV. HSE06, which hadn't been chosen beforehand, did better on the same five, with 0.37 eV in a value and 0.16 eV in a change. The barrier for electrons did worse than predicting no change, with a mean error of 1.2 eV on six junctions, whose values were derived from valence offsets and gaps, or from tunnelling fits that their authors call underestimates (Kim et al., 2017 and 2019; Cho et al., 2021). Alloys and the gaps are unchecked.", "properties": {"barrier for holes": {"bar": "missed, with too few cases, an error in a change of 0.43 eV, against a bar of 0.35 and 0.73 for predicting no change, and an error in a value of 0.58 eV, against a bar of 0.17", "least_change_taken_as_resolved": "0.75 eV"}}, "failed": {"barrier for electrons": "an error in a change of 0.83 eV, against a bar of 0.13 and 0.27 for predicting no change"}}, "warnings": "An alloy is one small ordered cell, the interfaces are undoped, and the atoms don't vibrate. Whether a layer could be grown, or would relax its strain, separate or take another structure, is untested. Each bulk layer keeps a centre of inversion, so a ferroelectric is calculated unpolarised. The superlattice's free planes can polarise. In five junctions with a titanate, barring their moves in the plane changed the r²SCAN line-up by up to 0.05 eV. Relaxed in the DFT code's r²SCAN, eleven alloys' lattice constants lay from 0.1% below to 0.8% above the interpolated ones, so an alloy's strains can be out by that much. Two B cations in equal amounts are in rock-salt order, whose gap may be far from a random alloy's. The layers share an AO plane at one interface and a BO₂ plane at the other, and the barriers are the mean of the two. Those planes leave no charge even where the cations' valences differ, so any electron gas is left out.", "definitions": "The barrier for electrons is the second layer's conduction edge less the first's, and that for holes is the first's valence edge less the second's. Of the four methods, the last is the result, and the only one that the check against measurements speaks of. The substrate only sets the lattice in the plane. Strain is positive under tension, against a lattice that in an alloy is interpolated linearly between calculated ones.", "barriers_from_the_first_layer_into_the_second_eV": {"r²SCAN": {"electrons": 1.803, "holes": 0.655}, "HSE06": {"electrons": 1.8, "holes": 0.962}, "dielectric-dependent hybrid": {"electrons": 2.017, "holes": 1.258}, "that hybrid with spin–orbit coupling": {"electrons": 2.059, "holes": 1.249}}, "calculated_alignment": "straddling (type I)", "layers": [{"material": "PbTi₀.₂₅Ge₀.₇₅O₃", "is_an_ordered_model_of_an_alloy": true, "strains_along_the_cell_vectors_in_the_plane_percent": [1.1, 1.1], "principal_strains_in_the_plane_percent": [1.1, 1.1], "strain_along_the_growth_percent": -0.97, "mean_bonds_A": {"Ti–O": 1.98, "Ge–O": 1.926}, "mean_B_O_B_angles_degrees": {"in the plane": 179.9, "across the plane": 179.8}, "electronic_permittivity_r2scan": 6.29, "share_of_exact_exchange": 0.159, "orbitals_of_the_edges_r2scan": {"valence": {"O 2p": 0.657, "Ge 4p": 0.01, "Pb 6s": 0.327}, "conduction": {"O 2s": 0.148, "O 2p": 0.211, "Ti 4s": 0.018, "Ti 3d": 0.024, "Ge 4s": 0.571, "Pb 6s": 0.007, "Pb 6p": 0.017}}, "gap_eV": {"r²SCAN": 1.952, "HSE06": 2.678, "dielectric-dependent hybrid": 2.655, "that hybrid with spin–orbit coupling": 2.62}, "structure_before_relaxing_A": {"symbols": ["O", "O", "O", "O", "O", "O", "O", "O", "O", "O", "O", "O", "Ti", "Ge", "Ge", "Ge", "Pb", "Pb", "Pb", "Pb"], "cell": [[5.524, 0.0, 0.0], [0.0, 5.524, 0.0], [0.0, 0.0, 7.677527]], "positions": [[1.2429, 1.5191, -0.19192], [4.0049, 1.2429, 0.19192], [1.5191, 4.2811, -0.19192], [4.2811, 4.0049, 0.19192], [0.276226, 0.0, 1.919382], [2.485774, 2.762, 1.919382], [1.2429, 1.5191, 4.030683], [4.0049, 1.2429, 3.646843], [1.5191, 4.2811, 4.030683], [4.2811, 4.0049, 3.646843], [-0.276226, 0.0, 5.758145], [3.038226, 2.762, 5.758145], [0.0, 0.0, 0.0], [2.762, 2.762, 0.0], [0.0, 0.0, 3.838763], [2.762, 2.762, 3.838763], [2.762, 0.0, 1.919382], [0.0, 2.762, 1.919382], [2.762, 0.0, 5.758145], [0.0, 2.762, 5.758145]]}, "structure_after_relaxing_A": {"symbols": ["O", "O", "O", "O", "O", "O", "O", "O", "O", "O", "O", "O", "Ti", "Ge", "Ge", "Ge", "Pb", "Pb", "Pb", "Pb"], "cell": [[5.524, 0.0, 0.0], [0.0, 5.524, 0.0], [-0.000361, -2.8e-05, 7.652841]], "positions": [[1.406004, 1.406618, 7.650315], [4.117386, 1.406366, 0.001809], [1.406254, 4.117606, 7.651032], [4.117635, 4.117354, 0.002526], [0.002766, 0.000444, 1.962398], [2.757536, 2.761234, 1.937432], [1.382964, 1.382145, 3.829647], [4.141648, 1.383155, 3.824055], [1.381991, 4.140817, 3.828786], [4.140676, 4.141826, 3.823194], [5.520873, -0.000473, 5.690443], [2.766103, 2.762738, 5.715409], [0.0, 0.0, -0.0], [2.762, 2.762, -0.0], [-0.00018, -1.4e-05, 3.826421], [2.76182, 2.761986, 3.826421], [2.762509, 0.000203, 1.942542], [0.000526, 2.762146, 1.942697], [2.761131, -0.000231, 5.710299], [-0.000886, 2.761826, 5.710144]]}}, {"material": "La₀.₅Y₀.₅GaO₃", "is_an_ordered_model_of_an_alloy": true, "strains_along_the_cell_vectors_in_the_plane_percent": [1.53, 1.53], "principal_strains_in_the_plane_percent": [1.53, 1.53], "strain_along_the_growth_percent": -1.16, "mean_bonds_A": {"Ga–O": 1.998}, "mean_B_O_B_angles_degrees": {"in the plane": 152.4, "across the plane": 149.5}, "electronic_permittivity_r2scan": 4.43, "share_of_exact_exchange": 0.226, "orbitals_of_the_edges_r2scan": {"valence": {"O 2p": 0.93, "Ga 3d": 0.005, "La 5p": 0.017, "La 5d": 0.034, "La 4f": 0.006}, "conduction": {"O 2s": 0.274, "O 2p": 0.128, "Ga 4s": 0.449, "La 5s": 0.009, "La 6s": 0.072, "La 4f": 0.005, "Y 5s": 0.052, "Y 4d": 0.006}}, "gap_eV": {"r²SCAN": 4.411, "HSE06": 5.44, "dielectric-dependent hybrid": 5.931, "that hybrid with spin–orbit coupling": 5.928}, "structure_before_relaxing_A": {"symbols": ["O", "O", "O", "O", "O", "O", "O", "O", "O", "O", "O", "O", "Ga", "Ga", "Ga", "Ga", "La", "Y", "La", "Y"], "cell": [[5.524, 0.0, 0.0], [0.0, 5.524, 0.0], [0.0, 0.0, 7.625418]], "positions": [[1.2429, 1.5191, -0.190629], [4.0049, 1.2429, 0.190629], [1.5191, 4.2811, -0.190629], [4.2811, 4.0049, 0.190629], [0.276209, 0.0, 1.906355], [2.485791, 2.762, 1.906355], [1.2429, 1.5191, 4.003338], [4.0049, 1.2429, 3.62208], [1.5191, 4.2811, 4.003338], [4.2811, 4.0049, 3.62208], [-0.276209, 0.0, 5.719064], [3.038209, 2.762, 5.719064], [0.0, 0.0, 0.0], [2.762, 2.762, 0.0], [0.0, 0.0, 3.812709], [2.762, 2.762, 3.812709], [2.762, 0.0, 1.906355], [0.0, 2.762, 1.906355], [2.762, 0.0, 5.719064], [0.0, 2.762, 5.719064]]}, "structure_after_relaxing_A": {"symbols": ["O", "O", "O", "O", "O", "O", "O", "O", "O", "O", "O", "O", "Ga", "Ga", "Ga", "Ga", "La", "Y", "La", "Y"], "cell": [[5.524, 0.0, 0.0], [0.0, 5.524, 0.0], [0.0, 0.0, 7.605516]], "positions": [[1.12423, 1.641312, 7.224659], [3.945037, 1.183939, 0.330464], [1.578963, 4.340061, 7.275052], [4.39977, 3.882688, 0.380857], [0.427728, 0.210211, 1.901379], [2.205933, 2.818322, 1.901379], [1.12423, 1.641312, 4.183615], [3.945037, 1.183939, 3.472294], [1.578963, 4.340061, 4.133222], [4.39977, 3.882688, 3.421901], [5.096272, -0.210211, 5.704137], [3.318067, 2.705678, 5.704137], [0.0, 0.0, -0.0], [2.762, 2.762, -0.0], [0.0, 0.0, 3.802758], [2.762, 2.762, 3.802758], [2.80163, -0.22355, 1.901379], [-0.064001, 2.479912, 1.901379], [2.72237, 0.22355, 5.704137], [0.064001, 3.044088, 5.704137]]}}], "superlattice": {"thicknesses_A": {"La₀.₅Y₀.₅GaO₃": 20.9, "PbTi₀.₂₅Ge₀.₇₅O₃": 24.9}, "atoms_held": [1, 3, 6, 8, 11, 14, 17, 20, 23, 26, 29, 31, 34, 36, 39, 42, 45, 48, 51, 53, 56, 59, 63, 66, 70, 73, 76, 79, 82, 85, 89, 92, 95, 98, 102, 105, 108, 111, 115, 118], "structure_before_relaxing_A": {"symbols": ["O", "O", "O", "O", "O", "O", "O", "O", "O", "O", "O", "O", "O", "O", "O", "O", "O", "O", "O", "O", "O", "O", "O", "O", "O", "O", "O", "O", "O", "O", "O", "O", "O", "Ga", "Ga", "Ga", "Ga", "Ga", "Ga", "Ga", "Ga", "Ga", "Ga", "Ga", "La", "La", "La", "Y", "Y", "Y", "La", "La", "Y", "Y", "Y", "O", "O", "O", "O", "O", "O", "O", "O", "O", "O", "O", "O", "O", "O", "O", "O", "O", "O", "O", "O", "O", "O", "O", "O", "O", "O", "O", "O", "O", "O", "O", "O", "O", "O", "O", "O", "O", "O", "O", "Ti", "Ti", "Ti", "Ge", "Ge", "Ge", "Ge", "Ge", "Ge", "Ge", "Ge", "Ge", "Ge", "Pb", "Pb", "Pb", "Pb", "Pb", "Pb", "Pb", "Pb", "Pb", "Pb", "Pb", "Pb", "Pb"], "cell": [[5.524, 0.0, 0.0], [0.0, 5.524, 0.0], [-0.001173, -9.1e-05, 45.786902]], "positions": [[1.123057, 1.641221, 45.406045], [1.12423, 1.641312, 7.224659], [1.12423, 1.641312, 14.830175], [3.945037, 1.183939, 7.93598], [3.945037, 1.183939, 15.541496], [1.57779, 4.33997, 45.456438], [1.578963, 4.340061, 7.275052], [1.578963, 4.340061, 14.880568], [4.39977, 3.882688, 7.986373], [4.39977, 3.882688, 15.591889], [0.427728, 0.210211, 1.901379], [0.427728, 0.210211, 9.506895], [0.427728, 0.210211, 17.112411], [2.205933, 2.818322, 1.901379], [2.205933, 2.818322, 9.506895], [2.205933, 2.818322, 17.112411], [1.12423, 1.641312, 4.183615], [1.12423, 1.641312, 11.789131], [1.12423, 1.641312, 19.394647], [3.945037, 1.183939, 3.472294], [3.945037, 1.183939, 11.07781], [3.945037, 1.183939, 18.683326], [1.578963, 4.340061, 4.133222], [1.578963, 4.340061, 11.738738], [1.578963, 4.340061, 19.344254], [4.39977, 3.882688, 3.421901], [4.39977, 3.882688, 11.027417], [4.39977, 3.882688, 18.632933], [5.096272, 5.313789, 5.704137], [5.096272, 5.313789, 13.309653], [3.318067, 2.705678, 5.704137], [3.318067, 2.705678, 13.309653], [3.318067, 2.705678, 20.915169], [0.0, 0.0, 0.0], [0.0, 0.0, 7.605516], [0.0, 0.0, 15.211032], [2.762, 2.762, 7.605516], [2.762, 2.762, 15.211032], [0.0, 0.0, 3.802758], [0.0, 0.0, 11.408274], [0.0, 0.0, 19.01379], [2.762, 2.762, 3.802758], [2.762, 2.762, 11.408274], [2.762, 2.762, 19.01379], [2.80163, 5.30045, 1.901379], [2.80163, 5.30045, 9.506895], [2.80163, 5.30045, 17.112411], [5.459999, 2.479912, 1.901379], [5.459999, 2.479912, 9.506895], [5.459999, 2.479912, 17.112411], [2.72237, 0.22355, 5.704137], [2.72237, 0.22355, 13.309653], [0.064001, 3.044088, 5.704137], [0.064001, 3.044088, 13.309653], [0.064001, 3.044088, 20.915169], [1.406275, 1.406639, 22.825853], [1.405914, 1.406611, 30.478694], [1.405553, 1.406583, 38.131535], [4.117296, 1.406359, 22.830188], [4.116934, 1.406331, 30.483029], [4.116573, 1.406303, 38.13587], [4.117386, 1.406366, 0.001809], [1.406524, 4.117627, 22.82657], [1.406164, 4.117599, 30.479411], [1.405802, 4.117571, 38.132252], [4.117544, 4.117347, 22.830905], [4.117184, 4.117319, 30.483746], [4.116822, 4.117291, 38.136587], [4.117635, 4.117354, 0.002526], [0.002676, 0.000437, 24.790777], [0.002315, 0.000409, 32.443618], [0.001954, 0.000381, 40.096459], [2.757446, 2.761227, 24.765811], [2.757085, 2.761199, 32.418652], [2.756723, 2.761171, 40.071493], [1.382874, 1.382138, 26.658026], [1.382513, 1.38211, 34.310867], [1.382152, 1.382082, 41.963708], [4.141557, 1.383148, 26.652434], [4.141196, 1.38312, 34.305275], [4.140835, 1.383092, 41.958116], [1.381901, 4.14081, 26.657165], [1.38154, 4.140782, 34.310006], [1.381179, 4.140754, 41.962847], [4.140585, 4.141819, 26.651573], [4.140224, 4.141791, 34.304414], [4.139863, 4.141763, 41.957255], [5.521144, 5.523548, 20.865981], [5.520782, 5.52352, 28.518822], [5.520422, 5.523492, 36.171663], [5.520061, 5.523464, 43.824504], [2.766012, 2.762731, 28.543788], [2.765651, 2.762703, 36.196629], [2.76529, 2.762675, 43.84947], [-9e-05, -7e-06, 22.828379], [-0.000451, -3.5e-05, 30.48122], [-0.000812, -6.3e-05, 38.134061], [2.76191, 2.761993, 22.828379], [2.761549, 2.761965, 30.48122], [2.761188, 2.761937, 38.134061], [2.762, 2.762, -0.0], [-0.00027, -2.1e-05, 26.6548], [-0.000631, -4.9e-05, 34.307641], [-0.000992, -7.7e-05, 41.960482], [2.761729, 2.761979, 26.6548], [2.761368, 2.761951, 34.307641], [2.761008, 2.761923, 41.960482], [2.762418, 0.000196, 24.770921], [2.762057, 0.000168, 32.423762], [2.761696, 0.00014, 40.076603], [0.000436, 2.762139, 24.771076], [7.5e-05, 2.762111, 32.423917], [-0.000286, 2.762083, 40.076758], [2.761402, 5.52379, 20.885837], [2.76104, 5.523762, 28.538678], [2.76068, 5.523734, 36.191519], [2.760318, 5.523706, 43.84436], [5.523024, 2.761819, 28.538523], [5.522662, 2.761791, 36.191364], [5.522302, 2.761763, 43.844205]]}, "structure_after_relaxing_A": {"symbols": ["O", "O", "O", "O", "O", "O", "O", "O", "O", "O", "O", "O", "O", "O", "O", "O", "O", "O", "O", "O", "O", "O", "O", "O", "O", "O", "O", "O", "O", "O", "O", "O", "O", "Ga", "Ga", "Ga", "Ga", "Ga", "Ga", "Ga", "Ga", "Ga", "Ga", "Ga", "La", "La", "La", "Y", "Y", "Y", "La", "La", "Y", "Y", "Y", "O", "O", "O", "O", "O", "O", "O", "O", "O", "O", "O", "O", "O", "O", "O", "O", "O", "O", "O", "O", "O", "O", "O", "O", "O", "O", "O", "O", "O", "O", "O", "O", "O", "O", "O", "O", "O", "O", "O", "Ti", "Ti", "Ti", "Ge", "Ge", "Ge", "Ge", "Ge", "Ge", "Ge", "Ge", "Ge", "Ge", "Pb", "Pb", "Pb", "Pb", "Pb", "Pb", "Pb", "Pb", "Pb", "Pb", "Pb", "Pb", "Pb"], "cell": [[5.524, 0.0, 0.0], [0.0, 5.524, 0.0], [-0.001173, -9.1e-05, 45.786902]], "positions": [[1.305965, 1.511323, 45.69584], [1.12423, 1.641312, 7.224659], [1.114481, 1.645374, 14.824454], [3.945037, 1.183939, 7.93598], [3.930129, 1.174581, 15.54093], [1.543172, 4.212194, 45.677734], [1.578963, 4.340061, 7.275052], [1.577026, 4.343251, 14.883247], [4.39977, 3.882688, 7.986373], [4.391277, 3.88526, 15.609722], [0.32457, 0.170864, 1.900796], [0.427728, 0.210211, 9.506895], [0.417653, 0.21122, 17.103716], [2.291908, 2.78724, 1.900566], [2.205933, 2.818322, 9.506895], [2.208931, 2.808223, 17.107281], [1.114891, 1.656816, 4.136359], [1.12423, 1.641312, 11.789131], [1.072658, 1.660748, 19.358622], [3.928969, 1.17468, 3.496566], [3.945037, 1.183939, 11.07781], [3.963924, 1.224549, 18.670419], [1.598252, 4.356729, 4.091335], [1.578963, 4.340061, 11.738738], [1.502828, 4.286662, 19.290907], [4.419596, 3.865277, 3.436328], [4.39977, 3.882688, 11.027417], [4.378728, 3.890099, 18.709452], [5.104433, 5.312469, 5.702435], [5.096272, 5.313789, 13.309653], [3.313241, 2.711135, 5.708716], [3.318067, 2.705678, 13.309653], [3.230786, 2.783414, 20.95063], [0.020326, -0.079356, -0.014997], [-0.0, 0.0, 7.605516], [-0.006776, 0.004854, 15.209937], [2.762, 2.762, 7.605516], [2.75768, 2.759362, 15.213753], [-0.025148, -0.00746, 3.801143], [0.0, -0.0, 11.408274], [-0.008302, 0.015357, 18.996511], [2.793836, 2.785356, 3.809589], [2.762, 2.762, 11.408274], [2.715862, 2.718576, 19.0212], [2.756368, 5.388263, 1.863459], [2.80163, 5.30045, 9.506895], [2.793055, 5.295133, 17.134473], [5.492069, 2.488273, 1.89854], [5.459999, 2.479912, 9.506895], [5.453035, 2.489112, 17.127917], [2.716729, 0.227816, 5.695938], [2.72237, 0.22355, 13.309653], [0.063921, 3.042535, 5.696348], [0.064001, 3.044088, 13.309653], [0.011538, 3.037473, 20.84371], [1.31407, 1.51127, 22.564132], [1.405914, 1.406611, 30.478694], [1.396558, 1.407828, 38.110501], [4.093357, 1.370827, 22.954522], [4.116934, 1.406331, 30.483029], [4.111758, 1.408108, 38.165034], [4.033626, 1.367119, 0.312936], [1.428154, 4.093052, 22.581322], [1.406164, 4.117599, 30.479411], [1.399817, 4.11931, 38.106459], [4.20865, 4.053373, 22.976445], [4.117184, 4.117319, 30.483746], [4.108986, 4.119569, 38.161782], [4.227095, 3.962123, 0.354959], [0.130091, -0.008345, 24.795376], [0.002315, 0.000409, 32.443618], [0.063502, -0.000996, 40.112124], [2.613767, 2.746061, 24.733979], [2.757085, 2.761199, 32.418652], [2.665417, 2.77202, 40.07572], [1.405592, 1.370428, 26.726821], [1.382513, 1.38211, 34.310867], [1.38928, 1.395835, 42.055058], [4.133151, 1.377091, 26.584357], [4.141196, 1.38312, 34.305275], [4.150233, 1.395342, 41.867942], [1.389175, 4.137501, 26.711804], [1.38154, 4.140782, 34.310006], [1.392368, 4.151001, 42.06193], [4.12892, 4.144125, 26.572464], [4.140224, 4.141791, 34.304414], [4.119727, 4.151223, 41.874339], [5.270805, 5.376934, 20.950013], [5.481477, 5.519605, 28.508715], [5.520422, 5.523492, 36.171663], [5.380489, 5.557157, 43.836131], [2.827154, 2.766988, 28.541982], [2.765651, 2.762703, 36.196629], [2.941695, 2.774906, 43.877378], [-0.073473, 0.095213, 22.800895], [-0.000451, -3.5e-05, 30.48122], [0.017311, -0.007496, 38.142571], [2.785876, 2.79992, 22.782449], [2.761549, 2.761965, 30.48122], [2.761213, 2.758928, 38.141236], [2.721673, 2.729096, 0.014287], [0.018444, 0.019663, 26.644261], [-0.000631, -4.9e-05, 34.307641], [-0.026347, -0.026425, 41.985801], [2.744346, 2.761445, 26.644233], [2.761368, 2.761951, 34.307641], [2.783052, 2.748456, 41.971869], [2.767064, 0.005877, 24.814094], [2.762057, 0.000168, 32.423762], [2.776235, -0.015075, 40.07636], [0.002336, 2.835849, 24.752634], [7.5e-05, 2.762111, 32.423917], [0.014703, 2.738415, 40.081762], [2.67854, 5.596004, 20.892414], [2.763082, 5.523243, 28.543076], [2.76068, 5.523734, 36.191519], [2.709209, 5.482088, 43.815077], [5.502684, 2.770057, 28.54224], [5.522662, 2.761791, 36.191364], [5.542112, 2.679967, 43.867637]]}}, "run_times": ["r²SCAN relaxation of a strained layer in the DFT code, 4 runs (20 atoms): 33 to 46 s each on 16 vCPUs (AMD EPYC).", "r²SCAN bands and permittivity of a strained layer in the DFT code, 2 runs (20 atoms): 125 to 170 s each on 16 vCPUs (AMD EPYC, Intel Xeon).", "r²SCAN, HSE06, dielectric-dependent hybrid and spin–orbit levels of a strained layer in the DFT code, 2 runs (20 atoms): 218 to 284 s each on 16 vCPUs (AMD EPYC, Intel Xeon).", "r²SCAN relaxation of the superlattice (120 atoms): 297 s on 16 vCPUs (Intel Xeon)."]}